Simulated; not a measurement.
{"formula": "Cr5B3", "space_group": "I4/mcm", "property": "optical response and colour of a metal", "method": {"name": "r²SCAN", "program": "dft", "known_error": "In our tests on 21 metals, its reflectance near 633 nm missed the measured one by 4 percentage points in the median, but by 19 to 28 in copper, TiN and AuAl₂, and in an earlier test by 38 in VN."}, "notes": ["The spectrum is that of independent particles, without local fields or spin–orbit coupling. The free electrons' damping isn't calculated, but taken as 0.1 eV. The transitions between bands are smeared by 0.1 eV, and their lifetimes, which would smooth peaks and dips, are left out.", "A reflectance is a flat surface's at normal incidence, and the colour is that of its mirror reflection in daylight. They and ε are means over polarisations. The film is free-standing and has that mean ε, and the sunlight is AM1.5G. The sphere is far smaller than the wavelength, and a value for a range is a mean over photon energy.", "The lowest plasmon is taken as the first energy at which ε₁ rises through zero with an ε₂ under 2, or under 5 if that zero is sharp. The strongest peak of energy loss can lie far higher. Over 8 eV ε₁ often grazes zero, so the plasmon can be many eV wide, and another zero could have counted. Its energy hasn't been tested against measurement.", "The remaining notes are on the crystal's structure and ground state.", "r²SCAN puts the magnetic metals Cr, Fe and Co too low in energy beside many of their compounds, so one that has been made can seem unstable, most of all where that element is among its competing phases."], "values": {"unscreened_plasma_energy_of_free_electrons_eV": 4.58, "least_unscreened_plasma_energy_over_polarisations_eV": 4.4, "polarisation_of_plasmon_and_onset": "along c", "lowest_plasmon_eV": 13.15, "interband_onset_eV": null, "reflectance_percent": {"450 nm": 53, "550 nm": 51, "633 nm": 52, "650 nm": 53}, "permittivity_at_633_nm": {"ε1": 1.2, "ε2": 19}, "interband_ε2": {"0.5 eV": 121, "0.75 eV": 68, "1 eV": 37, "1.25 eV": 22, "1.5 eV": 20, "2 eV": 19, "3 eV": 20, "5 eV": 12}, "colour_CIELAB": {"L*": 77, "a*": 1, "b*": -1, "C*": 1}, "sunlight_absorbed_by_an_opaque_piece_percent": 37, "daylight_through_a_10_nm_film_percent": 22, "width_of_hyperbolic_range_eV": 0.0, "absorption_of_a_small_sphere_in_water_um2_per_um3": {"400 to 700 nm": 12, "700 to 1350 nm": 5.3}, "mean_interband_ε2_from_800_to_2500_nm": 47}, "structure": {"cell": {"a": 5.41, "c": 9.862}, "sites": [["Cr", "4c", 0, 0, 0], ["Cr", "16l", 0.1714, 0.6714, 0.1459], ["B", "4a", 0, 0, 0.25], ["B", "8h", 0.382, 0.882, 0]], "relaxed_in": "r²SCAN", "starting_structure": "a calculated one from the Materials Project"}, "ground_state": {"method": "r²SCAN", "program": "dft", "energy_above_hull_meV_per_atom": 39, "magnetic_order": "none"}, "notes_on_the_results": {"notes": ["The DFT code found the electrons' ground state again for the spectrum, with its own PAW datasets, at the structure that an earlier build had relaxed. The spectrum's ε₁ includes, at each photon energy, the part from the empty bands above those that are summed, and from the atoms' cores where their datasets allow that.", "The free electrons' plasma energy is 4.58 eV (4.4 across c and 4.9 along c). The plasmon is given for light polarised along c, where the crystal conducts best. That polarisation's ε₁ first rises through zero at 2.01 eV, but with an ε₂ of 17 that is too damped to count as a plasmon. The lowest zero that is sharp, or has little loss, is the plasmon at 13.15 eV.", "For light polarised along c, the ε₂ of the transitions between bands is already over 1 at 0.3 eV, the lowest energy that is looked at, so no onset is given. A clear window, in which it stays under 1 just above the plasmon, is looked for only where the plasmon lies under 5 eV.", "At 633 nm, by axis, ε is 2.4 + 20i across c and −1.3 + 18i along c.", "The absorption of a small sphere of it in water has no strong, clear peak between 0.5 and 5 eV, but rises to 43 μm² per μm³ by 5 eV. The sphere's plasmon needs ε₁ near −3.5 and a small ε₂.", "From 3.42 eV to 3.65 eV, ε₁ is negative for one polarisation and positive for another, and that is the widest of several such stretches. But to count as hyperbolic it has to be larger in size than ε₂ in both, and no such range is 0.05 eV wide. Within that stretch it comes nearest at 3.50 eV, where ε is 1.2 + 18i across c and −1.4 + 20i along c."]}, "run_times": {"this_property": ["r²SCAN single point with independent-particle optics (16 atoms, 432 k-points, 105 empty bands, k·p interpolation between the k-points): 30 s on 16 vCPUs (Intel Xeon)."]}}